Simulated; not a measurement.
{"material": "amorphous SiO₂/largely crystalline HfO₂ with an oxide layer of 75% Sc and 25% Ti", "family": "dipole layers between amorphous silica and largely crystalline hafnia", "design": {"dopant": "Ti", "codopant": "Sc", "share": 75}, "added_cations_1e14_per_cm2": {"Sc": 5.44, "Ti": 1.81}, "method": "Learned potentials made this structure. NEP89 quenched the two films, and PET-MAD relaxed them, and then, with every mass set to 25 u, melted the middle of the stack at 5000 K, held it at 3200 K for 4.5 ps, cooled it to 1400 K in 9 ps and then to 100 K, and relaxed it. r²SCAN at 500 eV (PAW, Γ point, dipole correction) then relaxed it for up to 12 steps, towards 0.12 eV/Å. Atoms tagged 0 stayed where the potentials put them, and those tagged 2 moved as one body. The undoped stacks' and crystalline oxides' values were calculated beforehand in the DFT code, with the same PAW files. A threshold shift is the vacuum step of a blank, which is the same stack with a layer of HfO₂, less this stack's.", "check_against_measurements": "This method missed its check: for six elements, differences between mean shifts were 0.32 V off, where 0.25 was allowed and predicting no change gives 0.44. That supports a large change's direction, and not its size. The other quantities are unchecked. Measured with Sc alone, in other stacks: −0.05 V for a whole film of its oxide, with fixed charge taken out (Adachi et al., ECS Transactions 11(4), 157, 2007). Measured with Ti alone, in other stacks: about +0.25 V for 1 nm of its oxide (Maeng et al., Applied Physics Letters 96, 082905, 2010).", "limits": "There is no silicon channel, gate metal or fixed charge, and the layer was put at the interface by hand. The potentials have no explicit long-range electrostatics. PET-MAD's energies favour large dipoles more than r²SCAN's do, so it probably exaggerates differences between layers. The slab's free faces can set its gap. The melt's height is fixed by an assumed volume for each oxide, which the added thickness mostly repeats.", "note": "This is one small glass. Its step scatters from glass to glass by 0.6 to 1.2 V, depending on the layer, so only the mean of many is a prediction. A state's shares are as the DFT code divides it among the atoms, and another division would give other shares.", "zero_of_the_shifts": "The blank only adds HfO₂ to HfO₂, which should shift nothing, yet its vacuum step lies 0.26 ± 0.05 V from that of the stack with no layer, for an unknown cause. So the zero of these shifts is unsure by about that much, and those from the blank were mostly more negative than the measured ones. This layer's mean shift is negative from the blank and positive from the stack with no layer, so the calculation doesn't show which way it moves a threshold.", "threshold_shift_of_all_cells_V": {"mean": -0.134, "standard_error": 0.06, "cells": 128, "mean_from_the_stack_with_no_layer": 0.131}, "r2SCAN": {"vacuum_step_hafnia_less_silica_eV": -1.985, "slab_gap_eV": 3.512, "highest_filled_state_shares": {"Si": 0.03, "O": 0.94, "Hf": 0.01, "Sc": 0.02, "Ti": 0.0}, "lowest_empty_state_shares": {"Si": 0.01, "O": 0.22, "Hf": 0.0, "Sc": 0.03, "Ti": 0.73}, "threshold_shift_V": 0.207, "largest_force_left_eV_per_angstrom": 0.063, "dopants": {"Sc": {"effective_coordination_number": 5.22, "oxygen_bond_angstrom": 2.086, "share_of_its_oxygens_on_Si": 0.12, "share_of_its_oxygens_on_Hf": 0.85}, "Ti": {"effective_coordination_number": 3.99, "oxygen_bond_angstrom": 1.852, "share_of_its_oxygens_on_Si": 0.5, "share_of_its_oxygens_on_Hf": 0.25}}, "Si_O_Si_bridges": 43, "oxygens_on_one_Si": 10, "O_O_bonds": 0}, "structure_from_the_learned_potentials": {"cell_angstrom": [10.5, 10.5, 29.0], "elements": "Si O O Si O O O O O O O O O O Si O O O O Si O Si O Si O O O Si O O Si O Si Si O O O O O Si O O Si Si Si Si Si O O O O O O Si Si O O O Si Si Si Si O O O O O O Si Si O O O O O Hf O O Hf Hf O O O Hf Hf O Hf O Hf O O Hf O O O O O O O O O O Hf Hf O Hf O Hf Hf Hf O O Hf O O O O O O O O Hf O O O O O O Hf O O Hf O Hf Hf O Hf O Hf Hf Hf O O O O O Sc Sc O O O Sc O Ti Sc O Ti O Sc O O O O Sc O", "tags": "011000001100101101111111010100100110011011101011111001101100001100000110122221121212221222111222221221211121111121112211121121211222111122212122111111111111111111111", "positions_angstrom": [[5.218, 5.362, 8.114], [0.801, 3.461, 12.916], [8.174, 3.868, 9.38], [4.324, 3.213, 6.225], [1.137, 1.319, 6.041], [6.629, 0.207, 6.243], [0.399, 10.289, 8.195], [4.559, 6.758, 7.555], [0.208, 4.58, 9.728], [3.257, 2.207, 12.747], [2.836, 3.386, 5.583], [2.194, 7.564, 6.771], [1.001, 0.868, 12.533], [7.838, 1.337, 8.361], [0.9, 3.103, 9.347], [1.127, 8.767, 10.073], [4.456, 1.588, 6.354], [8.461, 6.466, 9.744], [6.836, 5.106, 11.895], [1.037, 0.08, 13.977], [5.394, 5.542, 9.689], [5.296, 9.901, 9.901], [5.893, 0.514, 10.89], [6.342, 1.948, 11.41], [0.028, 6.51, 5.622], [4.09, 7.496, 13.118], [10.154, 7.907, 7.776], [2.746, 8.587, 10.227], [5.563, 3.87, 5.349], [4.366, 4.037, 7.648], [1.714, 2.305, 12.194], [4.326, 9.26, 6.402], [7.028, 4.199, 6.051], [9.201, 5.111, 9.216], [9.235, 7.506, 17.954], [3.38, 8.829, 8.767], [7.637, 2.713, 6.259], [6.408, 8.62, 9.878], [7.929, 1.958, 11.013], [1.472, 2.885, 6.32], [4.152, 5.096, 11.951], [7.747, 7.558, 11.949], [7.85, 7.903, 10.354], [0.607, 7.782, 6.453], [3.274, 6.443, 12.251], [0.201, 0.11, 6.574], [7.651, 6.158, 12.844], [5.558, 3.165, 10.672], [2.0, 1.027, 14.914], [5.917, 2.142, 12.973], [4.71, 0.166, 14.099], [1.792, 2.91, 7.911], [9.182, 0.542, 6.262], [5.484, 4.728, 11.091], [8.502, 2.28, 9.523], [9.522, 5.233, 7.672], [9.011, 8.975, 9.883], [1.824, 2.64, 10.599], [10.381, 8.952, 9.008], [7.81, 1.194, 6.759], [5.103, 0.162, 6.795], [3.623, 8.076, 7.342], [10.102, 2.112, 9.333], [10.098, 0.063, 14.739], [5.194, 0.178, 8.403], [0.514, 9.245, 5.738], [6.644, 5.122, 7.346], [0.252, 3.848, 5.846], [9.777, 5.136, 6.085], [4.491, 1.749, 13.685], [1.82, 6.058, 12.965], [8.309, 4.967, 5.363], [4.123, 9.559, 16.331], [5.538, 8.525, 21.826], [5.54, 5.806, 21.642], [2.042, 7.06, 23.224], [2.041, 5.807, 21.642], [7.271, 0.931, 15.684], [9.163, 6.127, 19.587], [5.536, 1.805, 23.215], [7.318, 7.195, 19.64], [3.787, 0.512, 23.58], [3.71, 7.226, 19.687], [7.288, 9.642, 22.112], [0.289, 4.398, 22.13], [2.036, 3.28, 21.833], [2.021, 6.062, 19.548], [7.285, 2.952, 23.649], [9.035, 1.805, 23.218], [9.038, 3.283, 21.837], [9.103, 10.157, 17.775], [5.454, 6.164, 19.542], [7.415, 9.91, 19.947], [7.288, 8.206, 23.646], [2.032, 0.556, 21.629], [9.042, 5.811, 21.648], [9.035, 0.558, 21.629], [2.04, 8.527, 21.826], [0.308, 1.94, 19.5], [0.286, 2.951, 23.651], [5.537, 0.554, 21.628], [4.377, 2.339, 15.236], [3.788, 4.395, 22.122], [8.976, 0.883, 19.539], [0.197, 9.98, 20.004], [2.064, 0.866, 19.482], [3.79, 8.208, 23.645], [3.638, 8.709, 18.13], [5.368, 0.731, 16.148], [7.202, 3.621, 18.132], [2.908, 7.098, 10.806], [5.548, 2.275, 17.774], [5.539, 7.058, 23.225], [3.82, 1.951, 19.737], [1.977, 7.438, 17.789], [3.869, 9.909, 19.828], [7.285, 0.51, 23.585], [3.792, 5.763, 23.597], [5.948, 10.207, 17.919], [9.238, 4.888, 17.973], [0.307, 4.677, 19.988], [3.789, 9.643, 22.108], [7.249, 4.692, 19.85], [7.308, 4.826, 16.415], [7.289, 5.764, 23.602], [0.13, 2.531, 16.208], [9.039, 8.529, 21.834], [2.332, 2.246, 17.674], [9.149, 0.995, 16.2], [5.539, 3.279, 21.83], [0.296, 5.764, 23.605], [2.035, 1.805, 23.216], [8.773, 2.29, 17.861], [5.599, 0.891, 19.541], [5.887, 6.31, 16.046], [0.367, 7.234, 19.858], [0.29, 9.645, 22.11], [0.284, 0.51, 23.585], [9.041, 7.062, 23.23], [7.341, 8.608, 18.185], [7.288, 4.397, 22.127], [2.046, 4.791, 17.919], [3.786, 2.952, 23.646], [0.293, 8.208, 23.644], [2.09, 4.212, 15.155], [5.485, 7.585, 17.943], [2.149, 5.953, 16.199], [0.349, 8.723, 18.452], [1.95, 9.98, 18.066], [6.786, 6.305, 14.212], [7.379, 7.641, 16.337], [0.236, 3.461, 18.21], [7.248, 2.015, 19.774], [0.471, 5.113, 13.665], [3.66, 8.885, 14.395], [3.779, 4.709, 20.012], [1.952, 2.541, 15.842], [0.197, 5.969, 15.419], [3.836, 3.484, 18.402], [5.318, 4.951, 17.901], [3.91, 9.587, 10.846], [3.928, 6.758, 15.76], [9.198, 5.618, 13.172], [8.9, 6.161, 16.337], [1.784, 9.166, 13.93]]}, "structure_after_r2SCAN": {"cell_angstrom": [10.5, 10.5, 29.0], "elements": "Si O O Si O O O O O O O O O O Si O O O O Si O Si O Si O O O Si O O Si O Si Si O O O O O Si O O Si Si Si Si Si O O O O O O Si Si O O O Si Si Si Si O O O O O O Si Si O O O O O Hf O O Hf Hf O O O Hf Hf O Hf O Hf O O Hf O O O O O O O O O O Hf Hf O Hf O Hf Hf Hf O O Hf O O O O O O O O Hf O O O O O O Hf O O Hf O Hf Hf O Hf O Hf Hf Hf O O O O O Sc Sc O O O Sc O Ti Sc O Ti O Sc O O O O Sc O", "tags": "011000001100101101111111010100100110011011101011111001101100001100000110122221121212221222111222221221211121111121112211121121211222111122212122111111111111111111111", "positions_angstrom": [[5.218, 5.362, 8.114], [0.922, 3.391, 12.901], [8.199, 3.858, 9.375], [4.324, 3.213, 6.225], [1.137, 1.319, 6.041], [6.629, 0.207, 6.243], [0.399, 10.289, 8.195], [4.559, 6.758, 7.555], [0.217, 4.585, 9.735], [3.377, 2.219, 12.631], [2.836, 3.386, 5.583], [2.194, 7.564, 6.771], [1.175, 0.806, 12.421], [7.838, 1.337, 8.361], [0.916, 3.119, 9.325], [1.128, 8.736, 10.075], [4.456, 1.588, 6.354], [8.47, 6.475, 9.708], [6.963, 5.064, 11.811], [1.276, 0.02, 13.865], [5.453, 5.567, 9.674], [5.294, 9.9, 9.895], [5.894, 0.513, 10.889], [6.421, 1.944, 11.335], [0.028, 6.51, 5.622], [4.243, 7.459, 12.963], [10.154, 7.907, 7.776], [2.752, 8.574, 10.216], [5.563, 3.87, 5.349], [4.366, 4.037, 7.648], [1.826, 2.272, 12.111], [4.326, 9.26, 6.402], [7.028, 4.199, 6.051], [9.211, 5.11, 9.211], [9.539, 7.597, 17.72], [3.38, 8.829, 8.767], [7.637, 2.713, 6.259], [6.407, 8.617, 9.87], [8.009, 1.907, 10.985], [1.472, 2.885, 6.32], [4.259, 5.038, 11.895], [7.829, 7.56, 11.901], [7.859, 7.913, 10.309], [0.607, 7.782, 6.453], [3.401, 6.405, 12.133], [0.201, 0.11, 6.574], [7.764, 6.141, 12.739], [5.663, 3.15, 10.554], [2.237, 0.987, 14.773], [6.028, 2.255, 12.885], [4.934, 0.219, 13.938], [1.792, 2.91, 7.911], [9.182, 0.542, 6.262], [5.595, 4.696, 11.028], [8.543, 2.273, 9.493], [9.522, 5.233, 7.672], [9.009, 8.997, 9.864], [1.881, 2.655, 10.541], [10.381, 8.952, 9.008], [7.81, 1.194, 6.759], [5.103, 0.162, 6.795], [3.623, 8.076, 7.342], [10.138, 2.112, 9.304], [10.347, -0.02, 14.633], [5.194, 0.178, 8.403], [0.514, 9.245, 5.738], [6.644, 5.122, 7.346], [0.252, 3.848, 5.846], [9.777, 5.136, 6.085], [4.617, 1.786, 13.559], [1.947, 6.029, 12.85], [8.309, 4.967, 5.363], [4.468, 9.634, 16.161], [5.863, 8.64, 21.59], [5.864, 5.921, 21.406], [2.366, 7.175, 22.988], [2.365, 5.922, 21.406], [7.564, 1.055, 15.43], [9.475, 6.232, 19.354], [5.861, 1.92, 22.979], [7.64, 7.291, 19.423], [4.111, 0.627, 23.344], [3.997, 7.32, 19.47], [7.612, 9.758, 21.876], [0.613, 4.513, 21.894], [2.36, 3.395, 21.597], [2.316, 6.159, 19.316], [7.61, 3.067, 23.414], [9.36, 1.92, 22.982], [9.363, 3.398, 21.601], [9.405, 10.249, 17.552], [5.761, 6.272, 19.329], [7.734, 10.006, 19.73], [7.612, 8.322, 23.41], [2.356, 0.671, 21.393], [9.367, 5.926, 21.412], [9.36, 0.673, 21.393], [2.365, 8.642, 21.59], [0.611, 2.045, 19.272], [0.611, 3.066, 23.415], [5.861, 0.669, 21.392], [4.503, 2.367, 15.113], [4.113, 4.51, 21.886], [9.288, 0.98, 19.311], [0.512, 10.087, 19.771], [2.37, 0.968, 19.244], [4.114, 8.323, 23.409], [3.904, 8.769, 17.907], [5.683, 0.814, 15.943], [7.524, 3.707, 17.916], [2.967, 7.057, 10.712], [5.851, 2.382, 17.544], [5.864, 7.174, 22.989], [4.129, 2.053, 19.497], [2.24, 7.518, 17.564], [4.206, 10.009, 19.576], [7.61, 0.625, 23.349], [4.116, 5.878, 23.361], [6.349, 10.343, 17.671], [9.521, 4.968, 17.76], [0.626, 4.779, 19.749], [4.114, 9.758, 21.872], [7.542, 4.792, 19.626], [7.588, 4.9, 16.211], [7.614, 5.879, 23.366], [0.414, 2.593, 15.957], [9.364, 8.644, 21.598], [2.581, 2.344, 17.476], [9.429, 1.078, 15.98], [5.863, 3.394, 21.594], [0.621, 5.879, 23.369], [2.36, 1.92, 22.981], [9.083, 2.382, 17.645], [5.915, 0.991, 19.302], [6.124, 6.39, 15.912], [0.67, 7.344, 19.641], [0.615, 9.76, 21.874], [0.608, 0.625, 23.349], [9.366, 7.177, 22.994], [7.661, 8.703, 17.963], [7.613, 4.512, 21.891], [2.359, 4.885, 17.698], [4.111, 3.068, 23.41], [0.618, 8.323, 23.408], [2.395, 4.262, 14.991], [5.789, 7.714, 17.776], [2.412, 6.023, 15.97], [0.644, 8.818, 18.213], [2.256, 10.074, 17.841], [6.876, 6.328, 14.071], [7.647, 7.704, 16.13], [0.545, 3.549, 17.97], [7.558, 2.116, 19.556], [0.609, 5.093, 13.552], [3.948, 8.887, 14.241], [4.098, 4.806, 19.781], [2.252, 2.57, 15.626], [0.449, 5.962, 15.264], [4.133, 3.582, 18.162], [5.598, 5.07, 17.677], [3.908, 9.578, 10.85], [4.177, 6.919, 15.612], [9.302, 5.609, 13.12], [9.148, 6.234, 16.118], [2.047, 9.115, 13.822]]}, "run_times": ["melt and quench of 2 cells with the learned potential PET-MAD, 64 runs (165 atoms): 2,443 to 5,454 s each on 4 vCPUs (AMD EPYC, Intel Xeon).", "r²SCAN relaxation, 128 runs (165 atoms): 82 to 1,142 s each on 16 vCPUs (AMD EPYC, Intel Xeon).", "HSE06 single point, 4 runs (165 atoms): 401 to 666 s each on 16 vCPUs (AMD EPYC)."]}